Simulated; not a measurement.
{"series": "on several surfaces: first HfCp(NMe₂)₃ binds at X–H and loses NMe₂ as HNMe₂; and in this step the grafted group loses NMe₂ as HNMe₂ to another X–H", "what_changes": "the surface", "about": "These values are gathered from the members' own records, and the series may have further members that aren't given here. A pair of members is compared in the methods that have both. The methods disagree on it if two put it in opposite orders, each by more than any stated margin, and it's otherwise too close to tell if one is within that margin. Signs are counted likewise. A percentage is null where the mean size is within the margin. Agreement between methods doesn't show that they're right.", "quantities": [{"quantity": "the reaction energy, in eV", "methods_and_checks": ["Plane-wave PAW DFT on slabs in VASP 6.6.1, with no zero-point terms. A learned potential proposed the structures, r²SCAN+rVV10 converged them, and any other method is a single point on those. This sort of step missed our check against measurements. Against 4 measured apparent activation energies, of silanes with silica's OH and of water with Al–CH₃, with zero-point terms added, r²SCAN+rVV10 was off by 0.27 eV on average (31% of their mean size), and too low in 2. On the same structures the error was 0.26 eV (30%) in HSE06-D3(BJ), 0.28 eV (33%) in rev-vdW-DF2, 0.48 eV (56%) in RPBE. Of 5 differences over 0.3 eV between those cases, r²SCAN+rVV10 had the right sign in 3, and was off by 0.45 eV (55%) on average. One reference was measured in supercritical CO₂, and one is our slope through two measured rates. No barrier of a metal precursor, or on a nitride, was checked. As a rough test of energies, one molecule's ligand exchanges in r²SCAN+rVV10 released this share of a whole cycle's measured heat, which includes the film's condensation: 72% for Al₂O₃. These checks, and any counts of repeated searches, are from calculations in our DFT code, another code. On our DFT code's structures for 81 cases, VASP's barriers and energies differed from that code's by a mean 0.016 eV in r²SCAN+rVV10 (1.4% of their mean size), by 0.009 eV or less in HSE06-D3(BJ) and RPBE (under 1%), and by 0.031 eV in rev-vdW-DF2 (3%). In the 38 quickest of 64 cases that were repeated whole, r²SCAN+rVV10's values differed by a median 0.013 eV (1%). But three of those searches ended with another path or site, and had values up to fourfold, or 1.5 eV, apart. RPBE has no dispersion term, so can put a state that dispersion binds, as it does a large adsorbed molecule, far too high. The methods' agreement is therefore also counted without it."], "members": [{"member": "amorphous InGaZnO₄ with 6.9 OH per nm²", "note": "Its own record lists a doubt. Its step draws two distant sites together, and its energies may be far lower at a closer pair. It lies at whichever site of one amorphous patch its own search chose, so a difference from another member can be that of their sites.", "r²SCAN+rVV10": 0.89, "HSE06-D3(BJ)": 0.92, "rev-vdW-DF2": 0.82, "RPBE": 0.13}, {"member": "amorphous Ta₂O₅ with 4.7 OH per nm²", "note": "Its own record lists a doubt. It counts from a metastable form of the surface, which other members may not. In RPBE another of its products lies lower. It lies at whichever site of one amorphous patch its own search chose, so a difference from another member can be that of their sites.", "r²SCAN+rVV10": -0.14, "HSE06-D3(BJ)": 0.04, "rev-vdW-DF2": -0.04, "RPBE": 0.17}], "agreement": {"margin": 0.03, "all methods but RPBE": {"on_each_member's_sign": {"agree": 1, "disagree": 1}, "on_each_pair's_order": {"agree": 1, "disagree": 0}}, "all methods": {"on_each_member's_sign": {"agree": 1, "disagree": 1}, "on_each_pair's_order": {"agree": 0, "disagree": 1}}, "HSE06-D3(BJ) against r²SCAN+rVV10": {"on_each_member's_sign": {"agree": 1, "disagree": 1}, "on_each_pair's_order": {"agree": 1, "disagree": 0}, "mean_difference": 0.105, "mean_absolute_difference_as_percent_of_the_mean_size": 20.4, "mean_absolute_difference_in_changes_between_members_as_percent_of_their_mean_size": 14.6}, "rev-vdW-DF2 against r²SCAN+rVV10": {"on_each_member's_sign": {"agree": 2, "disagree": 0}, "on_each_pair's_order": {"agree": 1, "disagree": 0}, "mean_difference": 0.015, "mean_absolute_difference_as_percent_of_the_mean_size": 16.5, "mean_absolute_difference_in_changes_between_members_as_percent_of_their_mean_size": 16.5}, "RPBE against r²SCAN+rVV10": {"on_each_member's_sign": {"agree": 1, "disagree": 1}, "on_each_pair's_order": {"agree": 0, "disagree": 1}, "mean_difference": -0.225, "mean_absolute_difference_as_percent_of_the_mean_size": 103.9, "mean_absolute_difference_in_changes_between_members_as_percent_of_their_mean_size": 103.9}}}]}